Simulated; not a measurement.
{"formula": "RhPdAl2", "space_group": "P4/mmm", "property": "electric field gradients and quadrupole couplings", "method": {"name": "r²SCAN", "program": "our DFT code", "known_error": "In our tests on 74 crystals, 83 quadrupole couplings of various elements lay typically 10% from the measured ones, and within 25% four times in five, though small ones can be far off."}, "notes": ["The gradients are for atoms at rest. Vzz is the tensor's principal value of largest size. A coupling is the size of eQVzz/h, for the isotope's tabulated quadrupole moment Q (Stone, IAEA, INDC(NDS)-0833, 2021).", "The gradient at Pd is what is left of large parts that cancel. In our repeats of gradients over 0.3 × 10²¹ V/m² that passed our other checks, our DFT code's and VASP's sizes differed by over a quarter at 3 of 36 sites of Pd and 12 of 55 of Pt."], "caution": "Some of these results are doubtful; see the notes after them.", "values": {"sites": {"Rh": {"Vzz_1e21_V_per_m2": 2.74, "asymmetry": 0.0}, "Pd": {"Vzz_1e21_V_per_m2": 0.93, "asymmetry": 0.0, "isotope": "105Pd", "quadrupole_coupling_size_MHz": 14.9, "highest_NQR_line_MHz": 4.46}, "Al": {"Vzz_1e21_V_per_m2": -0.24, "asymmetry": 0.0, "Vzz_axis": "along c", "isotope": "27Al", "quadrupole_coupling_size_MHz": 0.86, "highest_NQR_line_MHz": 0.258}}}, "structure": {"cell": {"a": 2.948, "c": 6.322}, "sites": [["Rh", "1a", 0, 0, 0], ["Pd", "1b", 0, 0, 0.5], ["Al", "2h", 0.5, 0.5, 0.2413]], "relaxed_in": "r²SCAN", "starting_structure": "a calculated one from the Alexandria database"}, "ground_state": {"method": "r²SCAN", "program": "our DFT code", "energy_above_hull_meV_per_atom": 39, "magnetic_order": "none"}, "notes_on_the_results": {"notes": ["By Löwdin's projections, Al's p orbital along the axis of Vzz holds 0.76 electrons, and the two across it 0.73 each on average. These counts move charge from anions to cations, so they compare only between sites with like neighbours, and to about 0.03 electron. In our tests an imbalance of under 0.2 electron followed the gradient poorly.", "At Rh and Pd, a coarser mesh of k-points may change the gradient by up to a quarter, or by 0.04 × 10²¹ V/m² where it is small."]}, "run_times": {"this_property": ["Our DFT code, r²SCAN single point with electric field gradients (4 atoms, 18,502 k-points): 13 s on 16 vCPUs (AMD EPYC).", "Our DFT code, r²SCAN single point with electric field gradients (4 atoms, 7,056 k-points): 15 s on 4 vCPUs (AMD EPYC).", "Our DFT code, r²SCAN single point (4 atoms, 3,888 k-points): 15 s on 4 vCPUs (AMD EPYC).", "Together these used 5.5 vCPU-minutes."]}}